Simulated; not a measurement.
{"formula": "FeSb2O3Br2", "space_group": "P-1", "property": "orbital make-up of the electronic states", "method": {"name": "r²SCAN+U+rVV10 (U = 2.5 eV on Fe), with Löwdin's projections of the states", "program": "our DFT code", "known_error": "In our tests on eleven compounds of Cr to Ni, VASP's U, which acts on other orbitals than our DFT code's, gave the d states 1 to 9 points more of the valence edge, in one made the lowest empty state another band's, and moved the d states' centre up by up to 0.4 eV and the anion's p down by up to 0.6 in the five where those were compared, while another choice of orbitals often changes a share by 10 to 60% of itself."}, "notes": ["Our DFT code projects the states on free atoms' orbitals, made orthogonal by Löwdin's method, and our own script averages over energy, so counts and shares are approximate.", "A shell's centre is the mean energy of the middle 80% of its filled states, over all its element's atoms, and its marks are the means around their 10% and 90% points. Its count includes its share of the bonds, so a formally empty shell has one too.", "What a shell has below the lowest energy that is counted, as in the 2s bands of N, O and F, is left out, so its count can be short.", "Energies are from the valence-band top, and states are counted down to −12 eV, or −17 for Sb 5s. A shell may have gaps between its marks, so its centre is a mean and needn't be a level. Weight in a distant band can pull a mark far out, and the centre too.", "The U lowers the filled states of the shell that it acts on and raises the empty ones, so these figures depend on its size.", "The shares of the highest filled and the lowest empty state are means over any states that are degenerate with them. Those within 0.3 eV can differ, since a flatter band nearby can outweigh that state.", "The rest of the states lies in shells that aren't named, such as most elements' outer s, or in no orbital, as between the atoms. Most metals' empty p shells aren't projected on, so their neighbours' counts and shares take in part of that weight.", "These states are calculated without spin–orbit coupling, which would split Br 4p and Sb 5p.", "The remaining notes are on the crystal's structure and ground state.", "In our tests on oxides, the gap in r²SCAN with a U missed measured ones by 0.5 eV on average, and was about as often too wide as too narrow.", "r²SCAN+U+rVV10 can choose the wrong magnetic order, or give one to a crystal that really has none."], "caution": "The crystal's structure or ground state is in some doubt; see the notes after the results.", "structure": {"cell": {"a": 5.359, "b": 8.002, "c": 7.822, "alpha": 89.14, "beta": 80.83, "gamma": 83.06}, "sites": [["Fe", "2i", 0.0198, 0.2873, 0.4789], ["Sb", "2i", 0.4016, 0.9761, 0.7002], ["Sb", "2i", 0.4321, 0.5284, 0.7094], ["O", "2i", 0.2721, 0.4644, 0.489], ["O", "2i", 0.2786, 0.7593, 0.6401], ["O", "2i", 0.2883, 0.0821, 0.4829], ["Br", "2i", 0.1545, 0.7784, 0.2046], ["Br", "2i", 0.2507, 0.292, 0.1282]], "relaxed_in": "r²SCAN+U+rVV10 (U = 2.5 eV on Fe)", "starting_structure": "a guess, made by putting other elements into another crystal's structure, and relaxing or resizing it with learned potentials"}, "values": {"filled_shells": {"Fe 3d": {"electrons_per_atom": 6.2, "centre_eV": -3.38, "lower_mark_eV": -5.8, "upper_mark_eV": -0.4}, "Sb 5s": {"electrons_per_atom": 1.6, "centre_eV": -7.06, "lower_mark_eV": -10.1, "upper_mark_eV": -1.3}, "Sb 5p": {"electrons_per_atom": 1.6, "centre_eV": -4.15, "lower_mark_eV": -6.2, "upper_mark_eV": -1.3}, "O 2p": {"electrons_per_atom": 5.1, "centre_eV": -4.23, "lower_mark_eV": -7.7, "upper_mark_eV": -1.8}, "Br 4p": {"electrons_per_atom": 5.5, "centre_eV": -2.24, "lower_mark_eV": -4.3, "upper_mark_eV": -1.0}}, "shares_within_0.3_eV_of_the_valence_band_top_percent": {"Fe 3d": 76, "Br 4p": 12, "Sb 5p": 5, "O 2p": 5, "Sb 5s": 2, "the rest": 1}, "shares_within_0.3_eV_of_the_conduction_band_bottom_percent": {"Sb 5p": 69, "Br 4p": 7, "O 2p": 5, "Fe 3d": 4, "Sb 5s": 1, "the rest": 13}, "shares_of_the_highest_filled_state_percent": {"Fe 3d": 66, "Br 4p": 13, "O 2p": 8, "Sb 5p": 7, "Sb 5s": 4, "the rest": 1}, "shares_of_the_lowest_empty_state_percent": {"Sb 5p": 72, "O 2p": 6, "Br 4p": 5, "Fe 3d": 1, "Sb 5s": 1, "the rest": 16}}, "ground_state": {"method": "r²SCAN+U+rVV10", "program": "our DFT code", "energy_above_hull_meV_per_atom": 0, "magnetic_order": "antiferromagnetic"}, "notes_on_the_results": {"notes": ["The remaining notes are on the crystal's structure and ground state.", "The electrons with a U may settle in several states, and this is the lowest that a search found in this cell."]}, "run_times": {"this_property": ["Our DFT code, r²SCAN+U+rVV10 single point with density of states (32 atoms, 48 k-points, 294-point k-mesh for the density of states, spin-polarised): 6.0 min on 16 vCPUs (Intel Xeon)."]}}